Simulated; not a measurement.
{"formula": "Er3Ir3Ga8", "space_group": "Immm", "property": "Mössbauer parameters", "of": {"nucleus": "193Ir"}, "method": {"name": "r²SCAN", "program": "our DFT code", "known_error": "These runs use's own PAW data, which differ from the ground state's."}, "notes": ["Spin–orbit coupling is left out, which can move the gradients at and beside Ir. In our tests it moved some heavy elements' by next to nothing, and Bi's in Bi₂Se₃ by over half.", "The remaining notes are on the crystal's structure and ground state.", "Er is calculated as trivalent, with its 4f electrons held in the core, so their moment and levels are left out. Its PAW file is pslibrary's, regenerated with an added f projector that was set by agreement with VASP.", "The ground state's values with spin–orbit coupling are our DFT code's without it, plus the changes that VASP finds in r²SCAN, since our DFT code can't add it with our PAW files that hold 4f electrons in the core."], "structure": {"cell": {"a": 4.147, "b": 9.72, "c": 12.242}, "sites": [["Er", "2a", 0, 0, 0], ["Er", "4i", 0, 0, 0.3321], ["Ir", "2d", 0.5, 0, 0.5], ["Ir", "4h", 0, 0.2226, 0.5], ["Ga", "8l", 0, 0.2843, 0.1236], ["Ga", "8l", 0, 0.3709, 0.3292]], "relaxed_in": "r²SCAN", "starting_structure": "a calculated one from the Materials Project"}, "values": {"sites": {"Ir1": {"isomer_shift_mm_per_s": 0.04, "quadrupole_splitting_mm_per_s": -1.2, "Vzz_1e21_V_per_m2": -7.69, "asymmetry": 0.22, "Vzz_axis": "along b"}, "Ir2": {"isomer_shift_mm_per_s": -0.36, "quadrupole_splitting_mm_per_s": -1.01, "Vzz_1e21_V_per_m2": -6.5, "asymmetry": 0.23, "Vzz_axis": "along c"}}, "mean_isomer_shift_mm_per_s": -0.23}, "ground_state": {"method": "r²SCAN", "program": "our DFT code", "energy_above_hull_meV_per_atom": 62, "magnetic_order_without_4f_moments": "none"}, "notes_on_the_results": {"notes": ["The parameters are for atoms at rest. Velocities are for the γ ray of 73 keV. The splitting has the sign of eQVzz, for the ground level's tabulated quadrupole moment Q of +751 mb (Stone, IAEA, INDC(NDS)-0833, 2021). A site's number counts its element's sites in the structure's order.", "By Löwdin's projections in our DFT code, Ir1's d orbitals hold 8.04 electrons, and dxy + dx²−y² − (dxz + dyz)/2 − dz² is +0.09, with z along the axis of Vzz; Ir2's d orbitals hold 8.08 electrons, and dxy + dx²−y² − (dxz + dyz)/2 − dz² is −0.02, with z along the axis of Vzz. These counts move charge from anions to cations, so they compare only between sites with like neighbours, and to about 0.03 electron. A positive imbalance makes Vzz more positive, but uneven p orbitals, which aren't counted, often outweigh it.", "The isomer shift is against Ir metal, from the density at the nucleus by a straight line that is fitted to the measured shifts of 7 sites. So few sites make the known error itself unsure, and five of them are complex ions, which we calculated in salts of our own choice. Any hyperfine field from the 4f moments of Er is left out."]}, "run_times": {"this_property": ["Our DFT code, r²SCAN single point with electric field gradients (14 atoms, 768 k-points): 98 s on 4 vCPUs (Intel Xeon).", "Our DFT code, r²SCAN single point with electric field gradients on a coarser k-mesh as a check (14 atoms, 375 k-points): 16 s on 4 vCPUs (AMD EPYC).", "Our DFT code, r²SCAN single point (14 atoms, 375 k-points): 19 s on 16 vCPUs (AMD EPYC).", "Together these used 13 vCPU-minutes."]}}